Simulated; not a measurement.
{"formula": "ZnNiSi2O6", "space_group": "C2/c", "property": "dielectric response", "method": {"name": "r²SCAN+U (U = 2.4 eV on Ni) finite displacements for the vibrations and the Born charges, by forces and Berry phases, and HSE06 perturbation theory for the electronic permittivity, at 0 K, in its magnetic order", "program": "dft", "known_error": "In our tests of this method on magnetic insulators in which HSE06 gave a value, most of them with a U, the electronic permittivity was typically 5% from the measured one (12 crystals, whose mean errors reached 10%), and the static one typically 7% (15, many measured at room temperature, whose mean errors reached 21%)."}, "notes": ["Perturbation theory here doesn't take r²SCAN with spin, so the electronic permittivity is HSE06's, on the same structure.", "The indices and the reflectance, at normal incidence, hold well below the gap and above the vibrations, and the polarisability is by Clausius and Mossotti's relation. A single permittivity is a mean over directions, and the single index and the reflectance follow from the mean electronic permittivity. The principal indices are listed lowest first, and the birefringence is their spread.", "Tensors have x along a and y in the plane of a and b, and a Born tensor is that of the atom at its site's listed position, with a row for each direction of the field. An element's sites are numbered in the structure's order.", "The listed frequencies are harmonic, at Γ and transverse, with each degenerate set given once. Stability away from Γ wasn't calculated.", "The remaining notes are on the crystal's structure and ground state.", "In our tests on oxides of divalent Mn or Ni, the gap in r²SCAN with a U was mostly too narrow, by up to 1.8 eV.", "r²SCAN+U can choose the wrong magnetic order, or give one to a crystal that really has none."], "values": {"static_permittivity": 7.06, "electronic_permittivity": 3.04, "ionic_permittivity": 4.02, "refractive_index": 1.74, "principal_refractive_indices": [1.727, 1.736, 1.771], "birefringence": 0.043, "reflectance_below_the_gap": 0.074, "electronic_polarisability_Å3_per_formula_unit": 10.4, "static_permittivity_tensor": [[7.25, 0, -0.09], [0, 7.85, 0], [-0.09, 0, 6.08]], "electronic_permittivity_tensor": [[2.99, 0, 0.01], [0, 3.01, 0], [0.01, 0, 3.13]], "born_charges_e": [{"site": "Zn", "mean": 2.11, "tensor": [[1.94, 0, 0.05], [0, 2.05, 0], [0.03, 0, 2.35]]}, {"site": "Ni", "mean": 2.1, "tensor": [[1.95, 0, -0.12], [0, 2.21, 0], [-0.14, 0, 2.16]]}, {"site": "Si", "mean": 3.39, "tensor": [[3.49, 0.38, 0.12], [0.01, 3.18, 0.27], [0.12, 0.25, 3.49]]}, {"site": "O1", "mean": -1.77, "tensor": [[-1.54, -0.59, -0.15], [-0.53, -2.05, -0.34], [-0.12, -0.23, -1.71]]}, {"site": "O2", "mean": -1.85, "tensor": [[-2.27, -0.02, -0.26], [0.02, -1.53, 0.01], [-0.27, -0.04, -1.75]]}, {"site": "O3", "mean": -1.87, "tensor": [[-1.62, 0.22, 0.33], [0.21, -1.72, -0.65], [0.33, -0.72, -2.28]]}], "infrared_active_frequencies_cm-1": [112, 149, 160, 188, 231, 248, 261, 288, 301, 322, 356, 367, 423, 439, 478, 486, 489, 542, 550, 629, 775, 845, 892, 976, 995, 1011, 1060], "permittivity_that_each_adds": [0.06, 0.11, 0.71, 0.0, 0.21, 0.45, 0.29, 0.03, 0.23, 0.01, 0.02, 0.05, 0.05, 0.06, 0.22, 0.48, 0.0, 0.03, 0.12, 0.11, 0.01, 0.07, 0.27, 0.05, 0.07, 0.2, 0.07], "other_optical_frequencies_cm-1": [119, 126, 133, 146, 157, 173, 185, 244, 245, 262, 266, 317, 319, 360, 377, 406, 430, 456, 519, 532, 540, 552, 668, 789, 853, 939, 966, 980, 1017, 1066], "highest_polar_longitudinal_frequency_cm-1": 1129}, "structure": {"cell": {"a": 9.667, "b": 9.022, "c": 5.269, "beta": 110.45}, "sites": [["Zn", "4e", 0, 0.239, 0.25], ["Ni", "4e", 0, 0.9031, 0.25], ["Si", "8f", 0.1967, 0.4141, 0.7352], ["O", "8f", 0.1204, 0.2562, 0.6277], ["O", "8f", 0.1231, 0.0835, 0.1491], ["O", "8f", 0.1421, 0.4715, 0.9782]], "relaxed_in": "r²SCAN+U (U = 2.4 eV on Ni)", "starting_structure": "a calculated one from the Materials Project"}, "ground_state": {"method": "r²SCAN+U", "program": "dft", "energy_above_hull_meV_per_atom": 11, "magnetic_order": "antiferromagnetic"}, "notes_on_the_results": {"notes": ["Of the 4.02 that the ions add to the mean permittivity, 0.71 comes from the vibration at 160 cm⁻¹ (kinetic energy 43% Zn, 42% O and 12% Si), 0.48 from that at 486 cm⁻¹ (75% O and 21% Si) and 0.45 from that at 248 cm⁻¹ (44% O, 28% Ni and 24% Zn). The lowest vibration that adds 0.1 or more is at 149 cm⁻¹ (59% Zn and 32% Ni), and adds 0.11. The polar vibrations' mean frequency, weighted by what each adds and taken over inverse squares, is 263 cm⁻¹. That leaves out those under 149 cm⁻¹, which together add only 0.06.", "The lowest optical vibration's kinetic energy is 74% O, 11% Zn and 10% Si, and the highest one's 86% O and 14% Si.", "The structure's symmetry forbids piezoelectricity.", "For comparison, the crystal was relaxed again and calculated wholly in PBEsol, with a U of 6.2 eV on Ni. Its volume there is 0.3% larger. Its gap on the k-mesh is then 3.73 eV. That gives a mean electronic permittivity of 3.39 and a static one of 7.62, with the lowest vibration at 109 cm⁻¹. That relaxation, and any run in PBEsol with phonons or Berry phases, count in this record's times, but not in its values."]}, "run_times": {"this_property": ["r²SCAN+U finite-difference Γ-point phonons with their ground state (40 atoms, 24 k-points, spin-polarised): 63 min on 16 vCPUs (AMD EPYC).", "r²SCAN+U single point with Berry-phase polarisation, 25 runs (40 atoms, 45 k-points, spin-polarised): 1.7 to 5.6 min each on 16 vCPUs, summing to 1.7 h.", "r²SCAN+U single point with Berry-phase polarisation, 6 runs (40 atoms, 45 k-points, spin-polarised): 25 to 27 s each on one H100 GPU, summing to 2.6 min.", "HSE06 single point (40 atoms, 6 k-points, spin-polarised): 25 s on 16 vCPUs (AMD EPYC).", "HSE06 DFPT permittivity and Born charges with their ground state (40 atoms, 6 k-points, spin-polarised): 20 min on 32 vCPUs (AMD EPYC).", "PBEsol+U single point, 2 runs (40 atoms, spin-polarised): 25 s (24 k-points) and 1.9 min (84 k-points) on 4 vCPUs.", "PBEsol+U relaxation (40 atoms, 24 k-points, spin-polarised, 6 steps): 48 s on 4 vCPUs (Intel Xeon 6975P-C).", "PBEsol+U single point with band energies (40 atoms, 84 k-points, bands at 67 k-points, spin-polarised): 5 s on one H100 GPU.", "PBEsol+U single point with band energies (40 atoms, 84 k-points, bands at 31 k-points, spin-polarised): 45 s on 16 vCPUs (AMD EPYC).", "PBEsol+U DFPT Γ-point phonons, permittivity and Born charges with their ground state (40 atoms, 24 k-points, 144-point k-mesh for the field's response in a reduced basis, spin-polarised): 9.2 min on one H100 GPU.", "Together these used 54 vCPU-hours and 12 min of an H100."]}}